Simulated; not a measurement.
{"formula": "C4H2N2O2STl2", "space_group": "P2_1/c", "property": "effective masses", "method": {"name": "r²SCAN+rVV10 without spin–orbit coupling or phonons, as the bare bands' conductivity masses, averaged over each edge's carriers at 300 K", "program": "The DFT code and BoltzTraP2 26.3.1", "known_error": "We have no test on bands as narrow as its holes', whose masses depend strongly on the functional, and whose real carriers often hop as small polarons, while in our tests the electrons' masses of 12 semiconductors were 8% off HSE06's."}, "notes": ["A carrier's mass is the harmonic mean over directions.", "The distance to the next band is the least at one k-point, among the states within 0.1 eV of the edge.", "Spin–orbit coupling on its heavy atoms can change the masses markedly.", "Coordinates of k are in the reciprocal axes of the conventional cell.", "The remaining notes are on the crystal's structure and ground state.", "The gap in r²SCAN+rVV10 is typically 20 to 30% too narrow, by our tests.", "With spin–orbit coupling a gap in r²SCAN+rVV10 is usually too narrow, so it needn't be nearer the real one than the gap without."], "caution": "The crystal's structure or ground state is in some doubt; see the notes after the results.", "values": {"electron_mass_mₑ": 0.93, "electron_masses_by_direction_mₑ": {"at 6° from the normal to the ab plane": 0.66, "along b": 1.0, "at 6° from a": 1.4}, "electron_density_of_states_mass_mₑ": 0.94, "effective_density_of_conduction_states_at_300_K_per_cm3": 2.3e+19, "conduction_bottom_at": "zone-boundary point k = (0.5, 0, 0)", "distance_to_the_next_conduction_band_eV": 0.13, "hole_mass_mₑ": 3.8, "hole_masses_by_direction_mₑ": {"along a": 1.8, "normal to the ab plane": 7.7, "along b": 9.5}, "hole_density_of_states_mass_mₑ": 5.7, "effective_density_of_valence_states_at_300_K_per_cm3": 3.5e+20, "valence_top_at": "near k = (0, 0.4, 0)", "distance_to_the_next_valence_band_eV": 0.0}, "structure": {"cell": {"a": 3.756, "b": 12.748, "c": 15.081, "beta": 98.45}, "sites": [["Tl", "4e", 0.0665, 0.1721, 0.0581], ["Tl", "4e", 0.0719, 0.0971, 0.3996], ["C", "4e", 0.4115, 0.5241, 0.2961], ["C", "4e", 0.4342, 0.0515, 0.8644], ["C", "4e", 0.4466, 0.6033, 0.8044], ["C", "4e", 0.4854, 0.6561, 0.6527], ["O", "4e", 0.3262, 0.6198, 0.3072], ["O", "4e", 0.4578, 0.7305, 0.5966], ["N", "4e", 0.4328, 0.6786, 0.7402], ["N", "4e", 0.4844, 0.0042, 0.7123], ["H", "4e", 0.3872, 0.7556, 0.7566], ["H", "4e", 0.3753, 0.0306, 0.9302], ["S", "4e", 0.3775, 0.638, 0.9113]], "relaxed_in": "r²SCAN+rVV10", "starting_structure": "a measured one from the Crystallography Open Database"}, "ground_state": {"method": "r²SCAN+rVV10", "program": "dft", "energy_above_hull_meV_per_atom": 117, "magnetic_order": "none"}, "notes_on_the_results": {"notes": ["The remaining notes are on the crystal's structure and ground state.", "The ground state's band edges weren't searched for again with spin–orbit coupling, so its gap with that may be too wide."]}, "run_times": {"this_property": ["r²SCAN+rVV10 single point with band energies, 7 runs (52 atoms, 20 k-points): from 11 s (bands at 1 k-point) to 90 s (bands at 320 k-points) on 16 vCPUs, summing to 6.1 min.", "BoltzTraP2, band interpolation and Boltzmann transport (52 atoms, 11 bands, 528 irreducible k-points): 13 s on 4 vCPUs (Intel Xeon).", "Together these used 99 vCPU-minutes."]}}